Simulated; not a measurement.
{"formula": "CsIF4", "space_group": "I4/mcm", "property": "orbital make-up of the electronic states", "method": {"name": "r²SCAN, with Löwdin's projections of the states", "program": "our DFT code", "known_error": "In our tests on 61 crystals, our DFT code and VASP agreed within 0.05 eV on a centre and 1 point on a share nine times in ten, but another choice of orbitals often changes a share by 10 to 60% of itself, and typically moves a centre by 0.1 eV, or by 0.3 for an early metal's d and 0.7 for a metal's p."}, "notes": ["Our DFT code projects the states on free atoms' orbitals, made orthogonal by Löwdin's method, and our own script averages over energy, so counts and shares are approximate.", "A shell's centre is the mean energy of the middle 80% of its filled states, over all its element's atoms, and its marks are the means around their 10% and 90% points. Its count includes its share of the bonds, so a formally empty shell has one too.", "What a shell has below the lowest energy that is counted, as in the 2s bands of N, O and F, is left out, so its count can be short.", "Energies are from the valence-band top, and states are counted down to −12 eV, or −17 for Cs 5p. A shell may have gaps between its marks, so its centre is a mean and needn't be a level. Weight in a distant band can pull a mark far out, and the centre too.", "The shares of the highest filled and the lowest empty state are means over any states that are degenerate with them. Those within 0.3 eV can differ, since a flatter band nearby can outweigh that state.", "The rest of the states lies in shells that aren't named, such as most elements' outer s, or in no orbital, as between the atoms. Most metals' empty p shells aren't projected on, so their neighbours' counts and shares take in part of that weight.", "The empty d shell of Cs isn't projected on, so the other atoms' shares take in part of that weight.", "These states are calculated without spin–orbit coupling, which would split Cs 5p and I 5p.", "The remaining notes are on the crystal's structure and ground state.", "The gap of a halide in r²SCAN is typically 25 to 35% too narrow, by our tests."], "structure": {"cell": {"a": 6.83, "c": 12.318}, "sites": [["Cs", "4a", 0, 0, 0.25], ["I", "4d", 0, 0.5, 0], ["F", "16l", 0.1487, 0.6487, 0.1175]], "relaxed_in": "r²SCAN", "starting_structure": "a calculated one, made by putting other elements into a structure from the Materials Project or the Crystallography Open Database and relaxing it with the learned potential PET-OMat"}, "values": {"filled_shells": {"Cs 5p": {"electrons_per_atom": 6.0, "centre_eV": -6.05, "lower_mark_eV": -6.6, "upper_mark_eV": -4.8}, "I 5p": {"electrons_per_atom": 3.0, "centre_eV": -3.06, "lower_mark_eV": -6.5, "upper_mark_eV": 0.0}, "F 2p": {"electrons_per_atom": 5.5, "centre_eV": -3.55, "lower_mark_eV": -5.9, "upper_mark_eV": -2.2}}, "shares_within_0.3_eV_of_the_valence_band_top_percent": {"I 5p": 67, "F 2p": 32, "the rest": 1}, "shares_within_0.3_eV_of_the_conduction_band_bottom_percent": {"I 5p": 56, "F 2p": 24, "the rest": 21}, "shares_of_the_highest_filled_state_percent": {"I 5p": 66, "F 2p": 33, "the rest": 1}, "shares_of_the_lowest_empty_state_percent": {"I 5p": 51, "F 2p": 22, "the rest": 27}}, "ground_state": {"method": "r²SCAN", "program": "our DFT code", "energy_above_hull_meV_per_atom": 0, "magnetic_order": "none"}, "notes_on_the_results": {"notes": ["The highest energy at which Cs 5p holds most of the states is −5.47 eV, and the next band begins 0.85 eV above that."]}, "run_times": {"this_property": ["Our DFT code, r²SCAN single point with density of states (12 atoms, 5×5×5 k-mesh, 10×10×10 k-mesh for the density of states): 21 s on 16 vCPUs (Intel Xeon)."]}}